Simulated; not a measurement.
{"formula": "HfTiSi2", "space_group": "P2_1/m", "property": "plasma frequency and Fermi velocity", "method": {"name": "r²SCAN", "program": "The DFT code and BoltzTraP2 26.3.1", "known_error": "In our tests on 28 metals, its plasma frequencies missed the measured ones by 13% in the median and were mostly too high, most of all in the magnets Fe and FeSn, at 1.7 and 2.6 times the measured."}, "notes": ["BoltzTraP2 interpolated the bands from 9108 irreducible k-points. The sums over the Fermi surface are at 300 K, without spin–orbit coupling. The plasma frequency is Drude's, unscreened. All electrons are taken to have one mean free path λ, which isn't calculated. Correlations that make electrons heavier are left out."], "values": {"plasma_frequency_eV": 2.61, "rms_fermi_velocity_1e5_m_per_s": 4.36, "resistivity_times_mean_free_path_1e-16_ohm_m2": 32.2, "lowest_plasma_frequency_eV": 2.53, "highest_plasma_frequency_eV": 2.71, "resistivity_times_mean_free_path_along_best_axis_1e-16_ohm_m2": 29.6, "resistivity_times_mean_free_path_along_worst_axis_1e-16_ohm_m2": 34.7}, "structure": {"cell": {"a": 5.121, "b": 3.698, "c": 6.719, "beta": 90.94}, "sites": [["Hf", "2e", 0.1286, 0.25, 0.1772], ["Ti", "2e", 0.3736, 0.25, 0.6763], ["Si", "2e", 0.637, 0.25, 0.0493], ["Si", "2e", 0.8515, 0.25, 0.5365]], "relaxed_in": "r²SCAN", "starting_structure": "a calculated one from the Open Quantum Materials Database"}, "ground_state": {"method": "r²SCAN", "program": "dft", "energy_above_hull_meV_per_atom": 23, "magnetic_order": "none"}, "notes_on_the_results": {"notes": ["The plasma frequency is 2.71 eV along b, 2.60 at 9° from c and 2.53 at 9° from the normal to the bc plane, with a root mean square of 2.61. On their own k-mesh, these sums have 0.22 states per eV and atom at the Fermi level.", "The resistivity times λ is 29.6 × 10⁻¹⁶ Ω m² along b, 32.6 at 5° from c and 34.7 at 5° from the normal to the bc plane, with a harmonic mean of 32.2.", "The remaining notes are on the crystal's structure and ground state.", "Another structure of this formula, one from OQMD in space group Pmn2_1, lies 12 meV per atom below the crystal."]}, "run_times": {"this_property": ["r²SCAN single point with band energies, 13 runs (8 atoms, 336 k-points): from 6 s (bands at 320 k-points) to 36 s (bands at 2,277 k-points) on 16 vCPUs, summing to 4.0 min.", "BoltzTraP2, band interpolation and Boltzmann transport, 3 runs (8 atoms, 5 bands): from 3 s (155 irreducible k-points) to 7 s (1,152 irreducible k-points) on 4 vCPUs (AMD EPYC), summing to 14 s.", "BoltzTraP2, band interpolation and Boltzmann transport, 2 runs (8 atoms, 5 bands): 26 s (3,275 irreducible k-points) and 4.6 min (9,108 irreducible k-points) on 32 vCPUs.", "Together these used 3.8 vCPU-hours."]}}